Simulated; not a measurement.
{"formula": "V4Ir5Ga", "space_group": "P4/mmm", "property": "electric field gradients and quadrupole couplings", "method": {"name": "r²SCAN", "program": "dft", "known_error": "These runs use the DFT code's usual PAW data, as the ground state did."}, "notes": ["The gradients are for atoms at rest. Vzz is the tensor's principal value of largest size. A coupling is the size of eQVzz/h, for the isotope's tabulated quadrupole moment Q (Stone, IAEA, INDC(NDS)-0833, 2021). A site's number counts its element's sites in the structure's order.", "Spin–orbit coupling is left out, which can move the gradients at and beside Ir. In our tests it moved some heavy elements' by next to nothing, and Bi's in Bi₂Se₃ by over half.", "The gradients are those of the magnetic state, whose order, uneven filling of the orbitals or slight distortion can give a site a gradient or an asymmetry that the structure's symmetry forbids. Where it makes a site's atoms differ, the largest is given. An NQR line leaves out the hyperfine field of that order, which would split it.", "The remaining notes are on the crystal's structure and ground state.", "r²SCAN can give a metal moments that are too large, or that the real one lacks, and can choose the wrong order."], "caution": "Some of these results are doubtful; see the notes after them.", "values": {"sites": {"V1": {"Vzz_1e21_V_per_m2": 1.02, "asymmetry": 0.26, "isotope": "51V", "quadrupole_coupling_size_MHz": 1.28, "highest_NQR_line_MHz": 0.272}, "V2": {"Vzz_1e21_V_per_m2": 0.66, "asymmetry": 0.32, "isotope": "51V", "quadrupole_coupling_size_MHz": 0.828, "highest_NQR_line_MHz": 0.176}, "Ir1": {"Vzz_1e21_V_per_m2": 9.16, "asymmetry": 0.07, "Vzz_axis": "along c", "isotope": "191Ir", "quadrupole_coupling_size_MHz": 181, "highest_NQR_line_MHz": 90.5}, "Ir2": {"Vzz_1e21_V_per_m2": 10.2, "asymmetry": 0.04, "Vzz_axis": "along c", "isotope": "191Ir", "quadrupole_coupling_size_MHz": 202, "highest_NQR_line_MHz": 101}, "Ir3": {"Vzz_1e21_V_per_m2": 19.0, "asymmetry": 0.01, "Vzz_axis": "along c", "isotope": "191Ir", "quadrupole_coupling_size_MHz": 375, "highest_NQR_line_MHz": 187}, "Ga": {"Vzz_1e21_V_per_m2": -2.87, "asymmetry": 0.0, "isotope": "69Ga", "quadrupole_coupling_size_MHz": 11.9, "highest_NQR_line_MHz": 5.94}}}, "structure": {"cell": {"a": 2.78, "c": 17.817}, "sites": [["V", "2g", 0, 0, 0.1008], ["V", "2g", 0, 0, 0.3029], ["Ir", "1c", 0.5, 0.5, 0], ["Ir", "2h", 0.5, 0.5, 0.2008], ["Ir", "2h", 0.5, 0.5, 0.4005], ["Ga", "1b", 0, 0, 0.5]], "relaxed_in": "r²SCAN", "starting_structure": "a calculated one from the Alexandria database"}, "ground_state": {"method": "r²SCAN", "program": "dft", "energy_above_hull_meV_per_atom": 31, "magnetic_order": "antiferromagnetic"}, "notes_on_the_results": {"notes": ["By Löwdin's projections in the DFT code, Ir1's d orbitals hold 7.95 electrons, and dxy + dx²−y² − (dxz + dyz)/2 − dz² is −0.04, with z along the axis of Vzz; Ir2's d orbitals hold 7.95 electrons, and dxy + dx²−y² − (dxz + dyz)/2 − dz² is −0.05, with z along the axis of Vzz; Ir3's d orbitals hold 8.04 electrons, and dxy + dx²−y² − (dxz + dyz)/2 − dz² is −0.07, with z along the axis of Vzz. These counts move charge from anions to cations, so they compare only between sites with like neighbours, and to about 0.03 electron. A positive imbalance makes Vzz more positive, but uneven p orbitals, which aren't counted, often outweigh it.", "The gradient at Ir1, Ir2 and Ir3 is less sure than the known error says.", "At V1, V2 and Ga, a coarser mesh of k-points may change the gradient by up to a quarter, or by 0.04 × 10²¹ V/m² where it is small.", "The remaining notes are on the crystal's structure and ground state.", "In its magnetic order, a distortion shifts atoms by up to 0.02 Å, which is averaged out in the structure that is given."]}, "run_times": {"this_property": ["r²SCAN single point with electric field gradients (40 atoms, 180 k-points, spin-polarised): 14 min on 16 vCPUs (Intel Xeon).", "r²SCAN single point with electric field gradients on a coarser k-mesh as a check (40 atoms, 108 k-points, spin-polarised): 1.9 min on 16 vCPUs (Intel Xeon).", "r²SCAN single point (40 atoms, 200 k-points, spin-polarised): 8.9 min on 16 vCPUs (AMD EPYC).", "Together these used 6.5 vCPU-hours."]}}